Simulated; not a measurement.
{"formula": "Cs2InP", "space_group": "Amm2", "property": "orbital make-up of the electronic states", "method": {"name": "r²SCAN+rVV10, with Löwdin's projections of the states", "program": "our DFT code", "known_error": "In our tests on 61 crystals, our DFT code and VASP agreed within 0.05 eV on a centre and 1 point on a share nine times in ten, but another choice of orbitals often changes a share by 10 to 60% of itself, and typically moves a centre by 0.1 eV, or by 0.3 for an early metal's d and 0.7 for a metal's p."}, "notes": ["Our DFT code projects the states on free atoms' orbitals, made orthogonal by Löwdin's method, and our own script averages over energy, so counts and shares are approximate.", "A shell's centre is the mean energy of the middle 80% of its filled states, over all its element's atoms, and its marks are the means around their 10% and 90% points. Its count includes its share of the bonds, so a formally empty shell has one too.", "Energies are from the valence-band top, and states are counted down to −17 eV. A shell may have gaps between its marks, so its centre is a mean and needn't be a level. Weight in a distant band can pull a mark far out, and the centre too.", "The shares of the highest filled and the lowest empty state are means over any states that are degenerate with them. Those within 0.3 eV can differ, since a flatter band nearby can outweigh that state.", "The rest of the states lies in shells that aren't named, such as most elements' outer s, or in no orbital, as between the atoms. Most metals' empty p shells aren't projected on, so their neighbours' counts and shares take in part of that weight.", "The empty d shell of Cs isn't projected on, so the other atoms' shares take in part of that weight.", "These states are calculated without spin–orbit coupling, which would split Cs 5p and In 5p."], "caution": "The crystal's structure or ground state is in some doubt; see the notes after the results.", "structure": {"cell": {"a": 4.178, "b": 5.654, "c": 13.748}, "sites": [["Cs", "2a", 0, 0, 0], ["Cs", "2b", 0.5, 0, 0.3097], ["In", "2a", 0, 0, 0.6927], ["P", "2b", 0.5, 0, 0.5789]], "relaxed_in": "r²SCAN+rVV10", "starting_structure": "a calculated one from the Alexandria database"}, "values": {"filled_shells": {"Cs 5p": {"electrons_per_atom": 5.9, "centre_eV": -10.03, "lower_mark_eV": -10.6, "upper_mark_eV": -9.4}, "In 5s": {"electrons_per_atom": 1.5, "centre_eV": -4.58, "lower_mark_eV": -8.7, "upper_mark_eV": -1.3}, "In 5p": {"electrons_per_atom": 1.9, "centre_eV": null, "lower_mark_eV": null, "upper_mark_eV": -0.3}, "P 3p": {"electrons_per_atom": 4.2, "centre_eV": -1.62, "lower_mark_eV": -4.4, "upper_mark_eV": -0.4}}, "shares_within_0.3_eV_of_the_valence_band_top_percent": {"P 3p": 47, "In 5p": 25, "In 5s": 8, "the rest": 20}, "shares_within_0.3_eV_of_the_conduction_band_bottom_percent": {"In 5p": 67, "P 3p": 8, "In 5s": 1, "the rest": 24}, "shares_of_the_highest_filled_state_percent": {"P 3p": 40, "In 5p": 22, "In 5s": 9, "the rest": 28}, "shares_of_the_lowest_empty_state_percent": {"In 5p": 73, "In 5s": 1, "P 3p": 1, "the rest": 25}}, "ground_state": {"method": "r²SCAN+rVV10", "program": "our DFT code", "energy_above_hull_meV_per_atom": 75, "magnetic_order": "none"}, "notes_on_the_results": {"notes": ["Part of In 5p lies far down, among the s bands, which pull its lower mark down to −9.8 eV, and can pull its centre too, which comes out at −2.43 eV, so neither is given as a value.", "The highest energy at which Cs 5p holds most of the states is −9.17 eV, with no empty range between that and the next filled states.", "The remaining notes are on the crystal's structure and ground state.", "In r²SCAN+rVV10, a gap as narrow as this crystal's is often half the real one, or less."]}, "run_times": {"this_property": ["Our DFT code, r²SCAN+rVV10 single point with density of states (4 atoms, 252 k-points, 1,573-point k-mesh for the density of states): 15 s on 16 vCPUs (Intel Xeon)."]}}